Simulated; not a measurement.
{"formula": "MnTi3Sb2(PO4)6", "space_group": "P1", "property": "orbital make-up of the electronic states", "method": {"name": "r²SCAN+U (U = 1.7 eV on Mn and 1.4 eV on Ti), with Löwdin's projections of the states", "program": "our DFT code", "known_error": "In our tests on eleven compounds of Cr to Ni, VASP's U, which acts on other orbitals than our DFT code's, gave the d states 1 to 9 points more of the valence edge, in one made the lowest empty state another band's, and moved the d states' centre up by up to 0.4 eV and the anion's p down by up to 0.6 in the five where those were compared, while another choice of orbitals often changes a share by 10 to 60% of itself."}, "notes": ["Our DFT code projects the states on free atoms' orbitals, made orthogonal by Löwdin's method, and our own script averages over energy, so counts and shares are approximate.", "A shell's centre is the mean energy of the middle 80% of its filled states, over all its element's atoms, and its marks are the means around their 10% and 90% points. Its count includes its share of the bonds, so a formally empty shell has one too.", "What a shell has below the lowest energy that is counted, as in the 2s bands of N, O and F, is left out, so its count can be short.", "Energies are from the valence-band top, and states are counted down to −12 eV, or −17 for Sb 5s. A shell may have gaps between its marks, so its centre is a mean and needn't be a level. Weight in a distant band can pull a mark far out, and the centre too.", "The U lowers the filled states of the shell that it acts on and raises the empty ones, so these figures depend on its size.", "The shares of the highest filled and the lowest empty state are means over any states that are degenerate with them. Those within 0.3 eV can differ, since a flatter band nearby can outweigh that state.", "The rest of the states lies in shells that aren't named, such as most elements' outer s, or in no orbital, as between the atoms. Most metals' empty p shells aren't projected on, so their neighbours' counts and shares take in part of that weight.", "These states are calculated without spin–orbit coupling, which would split Sb 5p.", "The remaining notes are on the crystal's structure and ground state.", "In our tests on oxides, the gap in r²SCAN with a U missed measured ones by 0.5 eV on average, and was about as often too wide as too narrow.", "r²SCAN+U can choose the wrong magnetic order, or give one to a crystal that really has none.", "With a U, an order of the d orbitals can distort a crystal far more than it really does."], "caution": "The crystal's structure or ground state is in some doubt; see the notes after the results.", "values": {"filled_shells": {"Mn 3d": {"electrons_per_atom": 5.2, "centre_eV": -3.26, "lower_mark_eV": -6.2, "upper_mark_eV": -1.6}, "Ti 3d": {"electrons_per_atom": 2.0, "centre_eV": -4.55, "lower_mark_eV": -9.1, "upper_mark_eV": 0.0}, "Sb 5s": {"electrons_per_atom": 1.7, "centre_eV": -8.81, "lower_mark_eV": -12.9, "upper_mark_eV": -3.6}, "Sb 5p": {"electrons_per_atom": 1.3, "centre_eV": -6.56, "lower_mark_eV": -9.5, "upper_mark_eV": -3.7}, "P 3p": {"electrons_per_atom": 1.0, "centre_eV": -7.55, "lower_mark_eV": -9.0, "upper_mark_eV": -4.7}, "O 2p": {"electrons_per_atom": 4.9, "centre_eV": -5.47, "lower_mark_eV": -8.8, "upper_mark_eV": -3.1}}, "shares_within_0.3_eV_of_the_valence_band_top_percent": {"Ti 3d": 82, "O 2p": 13, "P 3p": 1, "Sb 5p": 1, "the rest": 3}, "shares_within_0.3_eV_of_the_conduction_band_bottom_percent": {"Ti 3d": 78, "O 2p": 14, "Sb 5p": 4, "P 3p": 1, "the rest": 4}, "shares_of_the_highest_filled_state_percent": {"Ti 3d": 81, "O 2p": 15, "P 3p": 1, "the rest": 2}, "shares_of_the_lowest_empty_state_percent": {"Ti 3d": 82, "O 2p": 12, "P 3p": 1, "Sb 5p": 1, "the rest": 4}, "other_spins_edge_below_the_valence_band_top_eV": 1.53, "other_spins_edge_above_the_conduction_band_bottom_eV": 0.19, "top_and_bottom_have_opposite_spins": false}, "structure": {"cell": {"a": 8.589, "b": 8.597, "c": 9.058, "alpha": 117.89, "beta": 90.13, "gamma": 119.95}, "sites": [["Mn", "1a", 0, 0, 0], ["Ti", "1a", 0.196, 0.3819, 0.5682], ["Ti", "1a", 0.5019, 0.9908, 0.4859], ["Ti", "1a", 0.6966, 0.386, 0.0773], ["Sb", "1a", 0.372, 0.7246, 0.0867], ["Sb", "1a", 0.8635, 0.7219, 0.5844], ["P", "1a", 0.099, 0.4744, 0.2622], ["P", "1a", 0.2964, 0.1722, 0.7591], ["P", "1a", 0.3807, 0.1632, 0.257], ["P", "1a", 0.5942, 0.8847, 0.7667], ["P", "1a", 0.7933, 0.88, 0.2569], ["P", "1a", 0.8853, 0.4686, 0.7639], ["O", "1a", 0.0719, 0.5045, 0.7446], ["O", "1a", 0.1041, 0.3116, 0.0983], ["O", "1a", 0.1206, 0.9807, 0.7593], ["O", "1a", 0.1629, 0.4937, 0.4301], ["O", "1a", 0.2061, 0.9912, 0.0989], ["O", "1a", 0.2344, 0.2936, 0.7288], ["O", "1a", 0.2566, 0.6975, 0.281], ["O", "1a", 0.3466, 0.0553, 0.5962], ["O", "1a", 0.3531, 0.2816, 0.4288], ["O", "1a", 0.4431, 0.6783, 0.7457], ["O", "1a", 0.4526, 0.0288, 0.2772], ["O", "1a", 0.4546, 0.3089, 0.926], ["O", "1a", 0.5444, 0.3214, 0.2286], ["O", "1a", 0.5465, 0.8835, 0.5996], ["O", "1a", 0.5897, 0.8335, 0.2833], ["O", "1a", 0.6311, 0.0791, 0.9305], ["O", "1a", 0.7214, 0.2565, 0.5979], ["O", "1a", 0.7781, 0.874, 0.0873], ["O", "1a", 0.7853, 0.8986, 0.7643], ["O", "1a", 0.7964, 0.7003, 0.2463], ["O", "1a", 0.8528, 0.4727, 0.9287], ["O", "1a", 0.8697, 0.6435, 0.7623], ["O", "1a", 0.9175, 0.463, 0.2506], ["O", "1a", 0.9435, 0.0918, 0.4175]], "relaxed_in": "r²SCAN+U (U = 1.7 eV on Mn and 1.4 eV on Ti)", "starting_structure": "a calculated one from the Alexandria database"}, "ground_state": {"method": "r²SCAN+U", "program": "our DFT code", "energy_above_hull_meV_per_atom": 75, "magnetic_order": "ferrimagnetic", "kind_of_order_is_decided_in_this_method": false}, "notes_on_the_results": {"notes": ["The remaining notes are on the crystal's structure and ground state.", "The crystal's relaxation began in space group R3 with 36 atoms in the primitive cell, and didn't keep that symmetry.", "Started from a learned potential's guess instead, DFT relaxes the crystal into another form, with space group P1 and 13.40 Å³ per atom, which is 7 meV per atom lower, and which the energy above the hull doesn't count.", "The magnetic order is undecided, since the lowest states are too close to rank with confidence.", "The electrons with a U may settle in several states, and this is the lowest that a search found in this cell."]}, "run_times": {"this_property": ["Our DFT code, r²SCAN+U single point with density of states (36 atoms, 80 k-points, 576-point k-mesh for the density of states, spin-polarised): 14 min on 16 vCPUs (AMD EPYC)."]}}